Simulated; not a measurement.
{"formula": "Ba7Al10", "space_group": "R-3m", "property": "surface energy and work function", "of": {"face": "(0 0 0 1)", "termination": "Ba, with Al at 1.15 Å beneath it as cut"}, "method": {"name": "r²SCAN on a slab", "program": "dft", "known_error": "In our r²SCAN tests, work functions were 0.2 eV too low on average and up to 0.7 (37 faces of 16 crystals), and five elements' mean surface energies within 21% of measurement; compounds' are untested."}, "notes": ["Those differ slightly, which adds to the error of any difference between the runs, and can by itself fail a check.", "The surface stress is rough: in our test on one face of a metal, it went from 0.8 to 1.9 N/m with the mesh and the thickness.", "The cut breaks 9.4 Ba–Ba (4.38 Å) and 6.3 Ba–Al (3.79 Å) bonds per nm², for the two new faces together.", "The slab is bare and stoichiometric. A learned potential (PET-OMat) chose its cut and starting positions, from which r²SCAN relaxed it. A reconstruction may have been missed, and no other thickness was tried."], "caution": "Some of these results are doubtful; see the notes after them.", "structure": {"cell": {"a": 6.06, "c": 49.345}, "sites": [["Ba", "3a", 0, 0, 0], ["Ba", "6c", 0, 0, 0.1399], ["Ba", "6c", 0, 0, 0.3707], ["Ba", "6c", 0, 0, 0.4468], ["Al", "6c", 0, 0, 0.2168], ["Al", "6c", 0, 0, 0.2985], ["Al", "18h", 0.1576, 0.8424, 0.9247]], "relaxed_in": "r²SCAN", "starting_structure": "a calculated one from the Materials Project", "slab": {"atoms": 17, "thickness_A": 16.4, "surface_cell": {"a": 6.06, "b": 6.06, "gamma": 120.0}}}, "values": {"surface_energy_J_per_m2": 0.38, "work_function_eV": 2.06, "tensile_surface_stress_averaged_over_directions_N_per_m": 0.4, "outer_atoms_move_out_from_slab_middle_A": {"Ba": -0.1}}, "ground_state": {"method": "r²SCAN", "program": "dft", "energy_above_hull_meV_per_atom": 0, "magnetic_order": "ferromagnetic", "kind_of_order_is_decided_in_this_method": false}, "notes_on_the_results": {"notes": ["The slab loses the crystal's weak moments, of up to 0.04 μB, so its energy is counted from the crystal without them. A run of one of its faces passed through a lower state, so a slab with moments may be lower.", "The atoms of so soft a crystal can stay where the learned potential left them, with forces under the limit, so the outer atoms' moves are unsure.", "The remaining notes are on the crystal's structure and ground state.", "The magnetic order is undecided, since a rougher run with opposed spins, which are slight within the atomic spheres, ended near or below parallel spins and wasn't followed up. DFT often gives a metal weak moments that the real one lacks, so this one's may not be real."]}, "run_times": {"this_property": ["The learned potential PET-OMat, first guess at the structure, which DFT may not use (17 atoms): 8 s on 4 vCPUs (Intel Xeon).", "The learned potential PET-OMat, screening and relaxations of candidate slabs, 3 runs (at most 96 atoms): from 96 s (1 face) to 5.0 min (15 faces) on 16 vCPUs (AMD EPYC), summing to 8.5 min.", "r²SCAN relaxation in a fixed cell, 5 runs (spin-polarised, cell with vacuum): from 13 s (17 atoms, 36 k-points, 4 steps) to 15 min (34 atoms, 18 k-points, 6 steps) on 16 vCPUs, summing to 33 min.", "r²SCAN single point, 9 runs: from 6 s (17 atoms, 81 k-points, cell with vacuum) to 6.5 min (34 atoms, 36 k-points, spin-polarised, cell with vacuum) on 16 vCPUs (AMD EPYC), summing to 27 min.", "r²SCAN relaxation in a fixed cell, with its SCF unconverged (34 atoms, 18 k-points, spin-polarised, cell with vacuum, 2 steps): 63 min on 16 vCPUs (AMD EPYC).", "r²SCAN relaxation in a fixed cell (34 atoms, 18 k-points, spin-polarised, cell with vacuum, 5 steps): 38 min on 32 vCPUs (AMD EPYC).", "r²SCAN single point (34 atoms, 36 k-points, spin-polarised, cell with vacuum): 5.1 min on 16 vCPUs (AMD EPYC).", "Together these used 57 vCPU-hours.", "These runs were for 5 cuts of its faces together."]}}